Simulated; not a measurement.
{"formula": "InGaSnF6", "space_group": "P3m1", "property": "Seebeck coefficient against doping and temperature", "of": {"carriers": "electrons"}, "method": {"name": "Boltzmann equation at a constant relaxation time, on HSE06's bands with spin–orbit coupling, as our own script fitted them to its levels and r²SCAN's", "program": "The DFT code and BoltzTraP2 26.3.1", "known_error": "In our only tests with gaps over 1 eV in r²SCAN, on three oxides and TiCoSb, whose gaps reach 2.2 eV, it fell short of all 14 measured coefficients, typically by a third."}, "notes": ["BoltzTraP2 interpolated the bands from 291 k-points that symmetry leaves distinct, and misses further points near the edges by about 1 meV.", "Each mass is that of one parabolic band with as many electrons and the same conductivity or Seebeck coefficient.", "The values without an axis are for grains of all orientations side by side.", "While one sign of carrier conducts, the coefficient depends on how the relaxation time changes with energy, and not on its length. The second set of values has scattering in proportion to the density of states, which in doped crystals missed measurements by more, nearly always falling short, and sometimes had the wrong sign.", "Doping only moves the Fermi level in the static crystal's bands, which is crude at 10²¹ per cm³. Phonon drag and polarons are left out, and whether the crystal can be so doped or so heated isn't calculated.", "The remaining notes are on the crystal's structure and ground state.", "The gap of a halide in r²SCAN+rVV10 is typically 25 to 35% too narrow, by our tests."], "values": {"net_doping_per_cm3": [1e+18, 1e+19, 1e+20, 1e+21], "seebeck_coefficient_microvolt_per_K": {"300 K": [-449, -256, -107, -41], "600 K": [-565, -369, -193, -82], "900 K": [-642, -445, -258, -117]}, "seebeck_coefficient_with_scattering_by_density_of_states_microvolt_per_K": {"300 K": [-389, -199, -48, 9], "600 K": [-481, -286, -110, -8], "900 K": [-544, -346, -160, -31]}, "seebeck_coefficient_by_axis_microvolt_per_K": {"a": {"300 K": [-448, -256, -107, -43], "600 K": [-565, -369, -194, -87], "900 K": [-645, -448, -262, -124]}, "c": {"300 K": [-449, -257, -108, -36], "600 K": [-564, -368, -192, -69], "900 K": [-634, -437, -248, -96]}}, "conductivity_over_relaxation_time_1e18_per_ohm_m_s": {"300 K": [0.04, 0.4, 3.8, 29], "600 K": [0.037, 0.37, 3.5, 27], "900 K": [0.033, 0.33, 3.2, 25]}, "conductivity_over_relaxation_time_by_axis_1e18_per_ohm_m_s": {"a": {"300 K": [0.044, 0.43, 4.1, 31], "600 K": [0.04, 0.4, 3.8, 30], "900 K": [0.036, 0.36, 3.5, 28]}, "c": {"300 K": [0.034, 0.33, 3.2, 24], "600 K": [0.031, 0.31, 3.0, 22], "900 K": [0.027, 0.27, 2.6, 19]}}, "fermi_level_above_the_conduction_band_bottom_eV": {"300 K": [-0.07, 0.0, 0.1, 0.33], "600 K": [-0.2, -0.08, 0.07, 0.31], "900 K": [-0.36, -0.18, 0.01, 0.28]}, "conductivity_mass_in_electron_masses": {"300 K": [0.7, 0.7, 0.74, 0.98], "600 K": [0.76, 0.76, 0.79, 1.0], "900 K": [0.85, 0.85, 0.88, 1.1]}, "seebeck_mass_in_electron_masses": {"300 K": [0.71, 0.71, 0.84, 1.4], "600 K": [0.87, 0.88, 0.98, 1.4], "900 K": [1.1, 1.1, 1.1, 1.5]}, "highest_power_factor_over_relaxation_time_1e10_W_per_m_K2_s": {"300 K": 5.1, "600 K": 18, "900 K": 35}, "doping_at_that_power_factor_per_cm3": {"300 K": 3e+20, "600 K": 1e+21, "900 K": 1e+21}, "seebeck_coefficient_at_that_power_factor_microvolt_per_K": {"300 K": -70, "600 K": -82, "900 K": -117}, "with_a_coefficient_of_at_least_100_microvolt_per_K": {"highest_power_factor_over_relaxation_time_1e10_W_per_m_K2_s": {"300 K": 4.5, "600 K": 18}, "doping_at_that_power_factor_per_cm3": {"300 K": 1e+20, "600 K": 6e+20}, "seebeck_coefficient_at_that_power_factor_microvolt_per_K": {"300 K": -101, "600 K": -101}}, "gap_of_these_bands_eV": 3.8}, "structure": {"cell": {"a": 5.692, "c": 4.987}, "sites": [["In", "1a", 0, 0, 0], ["Ga", "1b", "1/3", "2/3", 0.4426], ["Sn", "1c", "2/3", "1/3", 0.5212], ["F", "3d", 0.174, 0.826, 0.6454], ["F", "3d", 0.4981, 0.5019, 0.2327]], "relaxed_in": "r²SCAN+rVV10", "starting_structure": "a calculated one from the Alexandria database"}, "ground_state": {"method": "r²SCAN+rVV10", "program": "dft", "energy_above_hull_meV_per_atom": 80, "magnetic_order": "none"}, "notes_on_the_results": {"notes": ["The bands are r²SCAN's, corrected by a fit to HSE06's own levels at 50 k-points. Near the edges the fit misses a point that is left out of it by about 1 meV, on average.", "The bands have a gap of 3.80 eV, against a gap of 3.20 eV in r²SCAN with spin–orbit coupling.", "Within 0.3 eV of their bottom, the conduction bands have minima at K (2 valleys, in one spin–orbit branch) and at K (2 valleys, in one spin–orbit branch, 0.12 eV higher). Valleys with a barrier of under 15 meV between them count as one. Where the coupling parts the spins, a valley that is named for a point may lie beside it.", "The highest power factor is sought among the dopings of 10¹⁷ to 10²¹ per cm³ that give the coefficient the carriers' own sign, and leave the Fermi level within 0.5 eV of the gap. At 600 and 900 K it is still rising at one of those limits. At 300 and 600 K its coefficient is under 100 μV/K in size, so the carriers' own conduction of heat would leave a poor thermoelectric.", "The remaining notes are on the crystal's structure and ground state.", "The crystal's relaxation began in space group P3 with 9 atoms in the primitive cell, and ended within 0.03 Å of the higher symmetry of space group P3m1."]}, "run_times": {"this_property": ["r²SCAN single point, 2 runs (9 atoms): 9 s (80 k-points) and 18 s (324 k-points) on 4 vCPUs (AMD EPYC).", "r²SCAN single point with band energies, 2 runs (9 atoms, 80 k-points): 8 s (bands at 21 k-points) and 18 s (bands at 106 k-points) on 4 vCPUs (AMD EPYC).", "r²SCAN+SOC single point with band energies, 6 runs (9 atoms, 80 k-points): from 10 s (bands at 11 k-points) to 27 s (bands at 115 k-points) on 16 vCPUs (Intel Xeon), summing to 1.8 min.", "Gaussian-process model of a hybrid's correction to the bands, 3 runs: 1 to 2 s each on 4 vCPUs (Intel Xeon), summing to 4 s.", "HSE06+SOC single point with band energies, 2 runs (9 atoms, 36 k-points, light settings): 1.9 min (bands at 17 k-points) and 3.8 min (bands at 22 k-points) on 16 vCPUs (Intel Xeon).", "BoltzTraP2, band interpolation and Boltzmann transport (9 atoms, 8 bands, 291 irreducible k-points): 6 s on 4 vCPUs (Intel Xeon).", "BoltzTraP2, band interpolation and search for valleys (9 atoms, 8 bands, 291 irreducible k-points): 3 s on 4 vCPUs (Intel Xeon).", "Together these used 2.1 vCPU-hours."]}}